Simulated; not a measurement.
{"material": "HfO2 with Sc on 12.5% of the cation sites and Ta on 12.5% of the cation sites, stress-free", "wanted": "its permittivity, stiffness and piezoelectric constants", "series": ["Fluorite oxides with 4 Sc on cation sites and 4 Ta on cation sites, in a cell of 32 formula units, stress-free: the host changes", "HfO2 with 4 X on cation sites and 4 Ta on cation sites, in a cell of 32 formula units, stress-free: the element X changes", "HfO2 with n Sc on cation sites and n Ta on cation sites, in a cell of 32 formula units, stress-free: the number n changes"], "method": "Plane-wave PAW DFT in our DFT code, at 0 K, in a neutral periodic cell of 32 formula units, Hf24Sc4Ta4O64, with a smooth cutoff centred at 570 eV (510 in HSE06). Structures were searched with the learned potential PET-MAD, and relaxed on the forces of r²SCAN+rVV10. The cations are in one fixed quasi-random arrangement. The search for the tetragonal phase leans against forms in which Hf and Zr lose their eighth bond, so such a form can lie lower. The cell's edges are relaxed and its angles held, but for the monoclinic one. Values in r²SCAN, PBEsol, LDA and HSE06 are each relaxed again in that functional, on its own lattice. Gaps are between the last filled and the first empty level on four k-points that include Γ, after a search for lower electronic states. Optical permittivities and Born charges are by perturbation theory, on k-points that our DFT code refines. The ions' harmonic response, the stiffness and the Berry phases are by finite differences on the k-point (¼, ¼, ¼), and in HSE06 on those four points.", "definitions": "Permittivities are relative and at fixed strain, stiffnesses are at fixed field, and piezoelectric constants are the proper ones. All are those of one domain, with no part from moving walls, hopping defects or a change of phase. Axes 1, 2 and 3 are x, y and z, which lie along or near each cell's a, b and c. In the polar phase a is the long axis, and c points along the polarisation as counted from the fluorite structure. The tetragonal phase has a cell like the fluorite's, and its fourfold axis is that of its largest shift, which is usually a. d33f is along c, with the plane across it clamped. A mean is a third of the trace. The effective polar frequency is that at which one vibration with all the Born charges' strength would give the ions' part of the permittivity. The shifts are means along axis 3, for a field or a strain along it, and linearity is tested only there. Coordinations are Hoppe's effective ones.", "known_errors": ["Mean errors of r²SCAN+rVV10 against measurements at room temperature, with marks that were set beforehand: monoclinic and polar fluorites' static permittivity, 17% on 4 values (mark 25%); bulk yttria-stabilised zirconia's static permittivity, 21% on 4 values (mark 20%) and 44% on 1 change with doping, which misses; doped tetragonal and cubic films' static permittivity, 41% on 6 values (mark 25%), which misses; yttria-stabilised zirconia's optical permittivity, 9% on 1 value (mark 10%).", "For HfO2 and its alloys alone, the sizes were off by these amounts: static permittivity −31 to +145% (8 values).", "For ZrO2 and its alloys alone, the sizes were off by these amounts: static permittivity −11 to +27% (6 values); optical permittivity +9% (1 value).", "Laboratories differ by up to about half on these permittivities. Stiffnesses, piezoelectric constants, strained films and uncompensated vacancies weren't checked against measurements.", "Against denser k-meshes, in one or two doped cells, the semilocal permittivities, stiffnesses and e33 moved by 0.2% at most, and the shears' e by under 2%, but the one k-point splits tetragonal HfO2's two equal principal values by up to 6%.", "In 16 polar cells VASP, along our DFT code's patterns of shifts, differed on average by 2.9% in the ions' part of ε33, 3.7% in e33 and 0.6% in C33.", "In 3 doped hafnias, the standard deviation between two or three quasi-random arrangements was 0 to 2% in the monoclinic phase's mean static permittivity, 1 to 5% in the polar one's, 18 to 39% in the tetragonal one's and 7 to 43% in e33.", "In 5 doped zirconias, the standard deviation between two or three quasi-random arrangements was 0 to 1% in the monoclinic phase's mean static permittivity, 1 to 10% in the polar one's, 2 to 7% in the tetragonal one's and 3 to 32% in e33."], "doubts": ["Some of these results are doubtful; see the notes after them."], "phases": {"polar orthorhombic (Pca2₁)": {"mean_static_permittivity": {"r²SCAN+rVV10": 22.1, "r²SCAN": 22.9, "PBEsol": 23.5, "LDA": 22.1, "HSE06": 22.1}, "static_permittivity_11_22_33": {"r²SCAN+rVV10": [19.8, 24.0, 22.5], "r²SCAN": [20.3, 25.0, 23.5], "PBEsol": [21.1, 26.0, 23.5], "LDA": [20.1, 24.5, 21.9], "HSE06": [19.4, 23.9, 22.8]}, "mean_optical_permittivity": {"r²SCAN+rVV10": 4.86, "r²SCAN": 4.83, "PBEsol": 5.28, "LDA": 5.31, "HSE06": 4.51}, "e33_C_per_m2": {"r²SCAN+rVV10": -1.39, "r²SCAN": -1.31, "PBEsol": -1.33, "LDA": -1.45, "HSE06": -1.36}, "e31_C_per_m2": {"r²SCAN+rVV10": -1.86, "r²SCAN": -2.23, "PBEsol": -1.83, "LDA": -1.46, "HSE06": -2.32}, "e32_C_per_m2": {"r²SCAN+rVV10": -1.54, "r²SCAN": -1.59, "PBEsol": -1.49, "LDA": -1.42, "HSE06": -1.55}, "e15_C_per_m2": {"r²SCAN+rVV10": -0.31, "r²SCAN": -0.39, "PBEsol": -0.31, "LDA": -0.22, "HSE06": -0.42}, "e24_C_per_m2": {"r²SCAN+rVV10": 0.64, "r²SCAN": 0.62, "PBEsol": 0.68, "LDA": 0.7, "HSE06": 0.52}, "d33_pm_per_V": {"r²SCAN+rVV10": -1.9, "r²SCAN": -1.5, "PBEsol": -1.8, "LDA": -2.4, "HSE06": -1.6}, "d31_pm_per_V": {"r²SCAN+rVV10": -3.5, "r²SCAN": -5.2, "PBEsol": -3.7, "LDA": -2.1, "HSE06": -5.8}, "d32_pm_per_V": {"r²SCAN+rVV10": -1.9, "r²SCAN": -1.8, "PBEsol": -1.9, "LDA": -1.8, "HSE06": -1.5}, "d15_pm_per_V": {"r²SCAN+rVV10": -3.2, "r²SCAN": -4.5, "PBEsol": -3.5, "LDA": -2.3, "HSE06": -4.9}, "d24_pm_per_V": {"r²SCAN+rVV10": 6.7, "r²SCAN": 6.7, "PBEsol": 7.7, "LDA": 7.5, "HSE06": 5.5}, "d33f_pm_per_V": {"r²SCAN+rVV10": -3.5, "r²SCAN": -3.3, "PBEsol": -3.51, "LDA": -3.66, "HSE06": -3.38}, "C11_C22_C33_GPa": {"r²SCAN+rVV10": [389, 408, 398], "r²SCAN": [356, 404, 399], "PBEsol": [371, 389, 380], "LDA": [416, 410, 395], "HSE06": [344, 411, 404]}, "C23_C13_C12_GPa": {"r²SCAN+rVV10": [130, 109, 147], "r²SCAN": [127, 97, 133], "PBEsol": [127, 108, 143], "LDA": [136, 127, 165], "HSE06": [127, 91, 129]}, "C44_C55_C66_GPa": {"r²SCAN+rVV10": [95, 95, 137], "r²SCAN": [93, 88, 131], "PBEsol": [88, 88, 129], "LDA": [93, 98, 141], "HSE06": [96, 85, 130]}, "Hill_bulk_and_shear_moduli_GPa": {"r²SCAN+rVV10": [218, 118], "r²SCAN": [207, 114], "PBEsol": [210, 110], "LDA": [230, 117], "HSE06": [204, 114]}, "gap_eV": {"r²SCAN+rVV10": 4.1, "r²SCAN": 4.11, "PBEsol": 3.61, "LDA": 3.59, "HSE06": 5.29}, "lattice_constants_A": {"r²SCAN+rVV10": [5.214, 4.993, 5.026], "r²SCAN": [5.232, 5.005, 5.042], "PBEsol": [5.211, 4.993, 5.024], "LDA": [5.163, 4.952, 4.979], "HSE06": [5.23, 5.007, 5.043]}, "what_explains_them_in_r²SCAN+rVV10": {"volume_per_cation_site_A3": 32.71, "density_g_per_cm3": 9.854, "by_element": {"Sc": {"coordination": 6.6, "bond_A": 2.151, "bader_charge_e": 2.13, "mean_born_charge_e": 4.01, "shift_against_O_pm_per_MV_per_cm": 0.79, "shift_against_O_pm_per_percent_of_strain": -1.17}, "Hf": {"coordination": 6.8, "bond_A": 2.128, "bader_charge_e": 2.73, "mean_born_charge_e": 5.24, "shift_against_O_pm_per_MV_per_cm": 0.7, "shift_against_O_pm_per_percent_of_strain": -1.02}, "Ta": {"coordination": 6.6, "bond_A": 2.042, "bader_charge_e": 3.04, "mean_born_charge_e": 6.22, "shift_against_O_pm_per_MV_per_cm": 0.63, "shift_against_O_pm_per_percent_of_strain": -0.84}, "O": {"coordination": 3.4, "bond_A": 2.116, "bader_charge_e": -1.35, "mean_born_charge_e": -2.6}}, "largest_shear_stress_that_the_held_shape_leaves_GPa": 0.4, "anions'_mean_polar_shift_A": 0.285, "effective_polar_frequency_per_cm": 311, "ions'_part_of_the_permittivity_33": {"linear": 17.7, "between fields of ±1 MV/cm": 17.7}, "with_the_ions_clamped": {"e33_C_per_m2": 0.63, "C33_GPa": 455}, "ions'_part_of_e33_C_per_m2": {"linear": -2.02, "between strains of ±0.5%": -2.03}}}, "tetragonal (P4₂/nmc)": {"mean_static_permittivity": {"r²SCAN+rVV10": 37.1, "r²SCAN": 37.5, "PBEsol": 37.1, "LDA": 36.9, "HSE06": 34.4}, "static_permittivity's_principal_values": {"r²SCAN+rVV10": [18.3, 37.5, 55.6], "r²SCAN": [18.1, 41.2, 53.2], "PBEsol": [19.4, 38.6, 53.3], "LDA": [19.6, 34.6, 56.6], "HSE06": [17.9, 38.6, 46.9]}, "mean_optical_permittivity": {"r²SCAN+rVV10": 4.82, "r²SCAN": 4.78, "PBEsol": 5.23, "LDA": 5.28, "HSE06": 4.47}, "Hill_bulk_and_shear_moduli_GPa": {"r²SCAN+rVV10": [189, 61]}, "gap_eV": {"r²SCAN+rVV10": 4.28, "r²SCAN": 4.3, "PBEsol": 3.77, "LDA": 3.72, "HSE06": 5.49}, "lattice_constants_A": {"r²SCAN+rVV10": [5.19, 5.044, 5.04], "r²SCAN": [5.218, 5.058, 5.053], "PBEsol": [5.184, 5.043, 5.04], "LDA": [5.119, 5.0, 5.0], "HSE06": [5.214, 5.059, 5.053]}, "share_of_Hf_and_Zr_with_eight_bonds_of_those_that_vacancies_allow": {"r²SCAN+rVV10": 0.54, "r²SCAN": 0.5, "PBEsol": 0.54, "LDA": 0.54, "HSE06": 0.5}, "what_explains_them_in_r²SCAN+rVV10": {"volume_per_cation_site_A3": 32.98, "density_g_per_cm3": 9.772, "by_element": {"Sc": {"coordination": 6.1, "bond_A": 2.138, "bader_charge_e": 2.13, "mean_born_charge_e": 4.0, "shift_against_O_pm_per_MV_per_cm": 2.38}, "Hf": {"coordination": 6.6, "bond_A": 2.13, "bader_charge_e": 2.74, "mean_born_charge_e": 5.27, "shift_against_O_pm_per_MV_per_cm": 1.73}, "Ta": {"coordination": 5.7, "bond_A": 2.0, "bader_charge_e": 3.03, "mean_born_charge_e": 6.11, "shift_against_O_pm_per_MV_per_cm": 2.03}, "O": {"coordination": 3.2, "bond_A": 2.112, "bader_charge_e": -1.35, "mean_born_charge_e": -2.61}}, "largest_shear_stress_that_the_held_shape_leaves_GPa": 1.1, "anions'_mean_tetragonal_shift_along_a_b_c_A": [0.3, 0.06, 0.02], "effective_polar_frequency_per_cm": 226, "ions'_part_of_the_permittivity_33": {"linear": 43.3, "between fields of ±1 MV/cm": 45.0}}}, "monoclinic (P2₁/c)": {"mean_static_permittivity": {"r²SCAN+rVV10": 18.3, "r²SCAN": 18.6, "PBEsol": 19.3, "LDA": 18.4, "HSE06": 17.9}, "static_permittivity's_principal_values": {"r²SCAN+rVV10": [14.8, 19.1, 20.9], "r²SCAN": [15.2, 19.3, 21.4], "PBEsol": [15.7, 19.9, 22.2], "LDA": [14.9, 19.1, 21.2], "HSE06": [14.9, 18.5, 20.5]}, "mean_optical_permittivity": {"r²SCAN+rVV10": 4.71, "r²SCAN": 4.67, "PBEsol": 5.1, "LDA": 5.13, "HSE06": 4.36}, "Hill_bulk_and_shear_moduli_GPa": {"r²SCAN+rVV10": [186, 102]}, "gap_eV": {"r²SCAN+rVV10": 3.89, "r²SCAN": 3.88, "PBEsol": 3.37, "LDA": 3.36, "HSE06": 5.03}, "lattice_constants_A": {"r²SCAN+rVV10": [5.238, 5.067, 5.162], "r²SCAN": [5.273, 5.09, 5.16], "PBEsol": [5.248, 5.074, 5.154], "LDA": [5.19, 5.024, 5.121], "HSE06": [5.28, 5.101, 5.15]}, "what_explains_them_in_r²SCAN+rVV10": {"angles_deg": [90.0, 90.0, 99.3], "volume_per_cation_site_A3": 33.8, "density_g_per_cm3": 9.535, "by_element": {"Sc": {"coordination": 6.4, "bond_A": 2.137, "bader_charge_e": 2.12, "mean_born_charge_e": 3.95, "shift_against_O_pm_per_MV_per_cm": 0.58}, "Hf": {"coordination": 6.7, "bond_A": 2.122, "bader_charge_e": 2.72, "mean_born_charge_e": 5.17, "shift_against_O_pm_per_MV_per_cm": 0.5}, "Ta": {"coordination": 6.6, "bond_A": 2.04, "bader_charge_e": 3.04, "mean_born_charge_e": 6.19, "shift_against_O_pm_per_MV_per_cm": 0.5}, "O": {"coordination": 3.4, "bond_A": 2.113, "bader_charge_e": -1.34, "mean_born_charge_e": -2.57}}, "largest_shear_stress_that_the_held_shape_leaves_GPa": 0.5, "effective_polar_frequency_per_cm": 346, "ions'_part_of_the_permittivity_33": {"linear": 14.3, "between fields of ±1 MV/cm": 14.3}}}}, "changes": {"from": "HfO2, stress-free", "the polar phase's mean static permittivity": {"r²SCAN+rVV10": 1.2, "r²SCAN": 1.3, "PBEsol": 1.2, "LDA": 1.0, "HSE06": 1.3, "methods_agree_on_the_sign": "yes"}, "the polar phase's e33, in C/m²": {"r²SCAN+rVV10": 0.01, "r²SCAN": -0.04, "PBEsol": 0.01, "LDA": 0.02, "HSE06": -0.06, "methods_agree_on_the_sign": "no"}, "the polar phase's d33 with its plane clamped, in pm/V": {"r²SCAN+rVV10": -0.08, "r²SCAN": -0.2, "PBEsol": -0.09, "LDA": -0.02, "HSE06": -0.27, "methods_agree_on_the_sign": "too close to tell"}, "the tetragonal phase's mean static permittivity": {"r²SCAN+rVV10": -42.5, "r²SCAN": -84.6, "PBEsol": -48.3, "LDA": -19.3, "HSE06": -46.9, "methods_agree_on_the_sign": "yes"}, "the monoclinic phase's mean static permittivity": {"r²SCAN+rVV10": 1.0, "r²SCAN": 1.0, "PBEsol": 1.1, "LDA": 0.9, "HSE06": 0.9, "methods_agree_on_the_sign": "yes"}}, "r²SCAN+rVV10_structure_of_the_polar_phase": {"cell_A": [[10.427, 0.0, 0.0], [0.0, 9.986, 0.0], [0.0, 0.0, 10.052]], "fractional_positions": {"Sc": "0.9844 0.9935 0.9975; 0.5143 0.7575 0.7448; 0.4815 0.4968 0.4998; 0.2312 0.2522 0.9974", "Hf": "0.9821 0.9914 0.4998; 0.0141 0.7607 0.7498; 0.0131 0.7611 0.2472; 0.9865 0.4910 0.9992; 0.9847 0.4926 0.5001; 0.0182 0.2563 0.7508; 0.0199 0.2563 0.2468; 0.7651 0.9891 0.7535; 0.7674 0.9905 0.2484; 0.7342 0.7614 0.0008; 0.7289 0.7592 0.5022; 0.7676 0.4922 0.2480; 0.7345 0.2557 0.0016; 0.7346 0.2597 0.4998; 0.4830 0.9889 0.9982; 0.4841 0.9901 0.5046; 0.5161 0.7590 0.2513; 0.4835 0.4918 0.9998; 0.5157 0.2597 0.7492; 0.2659 0.9892 0.7523; 0.2646 0.9927 0.2456; 0.2340 0.7604 0.0008; 0.2348 0.7603 0.5022; 0.2348 0.2592 0.5027", "Ta": "0.7663 0.4911 0.7507; 0.5175 0.2607 0.2518; 0.2699 0.4897 0.7526; 0.2676 0.4898 0.2505", "O": "0.8673 0.8490 0.8731; 0.8806 0.8548 0.6252; 0.8663 0.8549 0.3758; 0.8784 0.8519 0.1265; 0.9323 0.5839 0.8115; 0.8134 0.5874 0.5762; 0.9341 0.5902 0.3198; 0.8159 0.5874 0.0668; 0.8617 0.3594 0.8720; 0.8841 0.3572 0.6264; 0.8667 0.3569 0.3750; 0.8854 0.3549 0.1231; 0.9308 0.0905 0.8152; 0.8136 0.0896 0.5669; 0.9326 0.0904 0.3196; 0.8127 0.0881 0.0692; 0.6201 0.8915 0.8757; 0.6308 0.8994 0.6246; 0.6165 0.8983 0.3746; 0.6299 0.8956 0.1260; 0.6870 0.6485 0.8155; 0.5636 0.6648 0.5614; 0.6830 0.6597 0.3180; 0.5655 0.6598 0.0683; 0.6188 0.3985 0.8739; 0.6413 0.3972 0.6295; 0.6099 0.3900 0.3725; 0.6332 0.3926 0.1267; 0.6808 0.1600 0.8230; 0.5645 0.1653 0.5677; 0.6815 0.1658 0.3125; 0.5614 0.1648 0.0767; 0.3658 0.8553 0.8770; 0.3788 0.8548 0.6245; 0.3671 0.8594 0.3738; 0.3832 0.8509 0.1249; 0.4268 0.5863 0.8193; 0.3103 0.5887 0.5797; 0.4263 0.5882 0.3129; 0.3123 0.5847 0.0748; 0.3647 0.3582 0.8739; 0.3801 0.3566 0.6276; 0.3637 0.3551 0.3690; 0.3903 0.3571 0.1319; 0.4347 0.0899 0.8181; 0.3163 0.0894 0.5677; 0.4378 0.1008 0.3174; 0.3174 0.0853 0.0687; 0.1188 0.8892 0.8741; 0.1307 0.8968 0.6248; 0.1161 0.8908 0.3749; 0.1352 0.8911 0.1271; 0.1839 0.6503 0.8148; 0.0633 0.6646 0.5640; 0.1867 0.6515 0.3140; 0.0631 0.6625 0.0635; 0.1199 0.3987 0.8725; 0.1365 0.4006 0.6280; 0.1225 0.3994 0.3749; 0.1380 0.4026 0.1297; 0.1827 0.1598 0.8131; 0.0638 0.1662 0.5654; 0.1846 0.1596 0.3221; 0.0659 0.1630 0.0717"}}, "notes_on_the_results": {"doubts": ["In every method the tetragonal cell has distorted with the cell's own period, and only 50 to 54% of the Hf and Zr that could have eight bonds keep them. That can halve its permittivity."]}, "run_times": ["one phase's search with PET-MAD, and its r²SCAN+rVV10 relaxations in our DFT code, 6 runs (96 atoms): 124 to 269 s each on 8 vCPUs (AMD EPYC).", "r²SCAN+rVV10 relaxations and responses to fields and strains, for 3 phases, in our DFT code (96 atoms): 3,368 s on 16 vCPUs (AMD EPYC).", "the phases relaxed again in r²SCAN, in our DFT code, with steps from PET-MAD (96 atoms): 147 s on 8 vCPUs (AMD EPYC).", "r²SCAN relaxations and responses to fields and strains, for 3 phases, in our DFT code (96 atoms): 1,747 s on 16 vCPUs (AMD EPYC).", "the phases relaxed again in PBEsol, in our DFT code, with steps from PET-MAD (96 atoms): 89 s on 8 vCPUs (AMD EPYC).", "PBEsol relaxations and responses to fields and strains, for 3 phases, in our DFT code (96 atoms): 1,334 s on 16 vCPUs (AMD EPYC).", "the phases relaxed again in LDA, in our DFT code, with steps from PET-MAD (96 atoms): 142 s on 8 vCPUs (AMD EPYC).", "LDA relaxations and responses to fields and strains, for 3 phases, in our DFT code (96 atoms): 1,047 s on 16 vCPUs (AMD EPYC).", "HSE06 relaxations and responses to fields and strains, for 3 phases, in our DFT code (96 atoms): 478 s on one H200."]}